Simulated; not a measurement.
{"formula": "Co3MnTe4", "space_group": "P-43m", "property": "electric field gradients and quadrupole couplings", "method": {"name": "r²SCAN", "program": "dft", "known_error": "In our tests on 74 crystals, none a known magnet or with a U, 83 quadrupole couplings lay typically 10% from the measured ones, but small ones can be far off, and in four salts with nearly degenerate d orbitals Fe's Mössbauer splittings were mostly 1.6 to 3 times too large."}, "notes": ["The gradients are for atoms at rest. Vzz is the tensor's principal value of largest size. A coupling is the size of eQVzz/h, for the isotope's tabulated quadrupole moment Q (Stone, IAEA, INDC(NDS)-0833, 2021).", "Spin–orbit coupling is left out, which can move the gradients at and beside Te. In our tests it moved some heavy elements' by next to nothing, and Bi's in Bi₂Se₃ by over half.", "The remaining notes are on the crystal's structure and ground state.", "r²SCAN can give a metal moments that are too large, or that the real one lacks, and can choose the wrong order.", "r²SCAN puts the magnetic metals Cr, Fe and Co too low in energy beside many of their compounds, so this crystal's energy above the hull may be too high."], "caution": "Some of these results are doubtful; see the notes after them.", "values": {"sites": {"Co": {"Vzz_1e21_V_per_m2": -2.39, "asymmetry": 0.18, "isotope": "59Co", "quadrupole_coupling_size_MHz": 24.2, "highest_NQR_line_MHz": 5.18}, "Mn": {"Vzz_1e21_V_per_m2": 0.81, "asymmetry": 0.97, "isotope": "55Mn", "quadrupole_coupling_size_MHz": 6.49, "highest_NQR_line_MHz": 1.73}, "Te": {"Vzz_1e21_V_per_m2": -6.46, "asymmetry": 0.37}}}, "structure": {"cell": {"a": 5.941}, "sites": [["Co", "3c", 0, 0.5, 0.5], ["Mn", "1b", 0.5, 0.5, 0.5], ["Te", "4e", 0.2405, 0.2405, 0.2405]], "relaxed_in": "r²SCAN", "starting_structure": "a guess, made by putting other elements into a known structure and scaling its cell"}, "ground_state": {"method": "r²SCAN", "program": "dft", "energy_above_hull_meV_per_atom": 120, "magnetic_order": "antiferromagnetic"}, "notes_on_the_results": {"notes": ["By Löwdin's projections, Co's d orbitals hold 7.63 electrons, and dxy + dx²−y² − (dxz + dyz)/2 − dz² is −0.08, with z along the axis of Vzz. These counts move charge from anions to cations, so they compare only between sites with like neighbours, and to about 0.03 electron. A positive imbalance makes Vzz more positive, but uneven p orbitals, which aren't counted, often outweigh it.", "At Mn and Te, a coarser mesh of k-points may change the gradient by up to a quarter, or by 0.04 × 10²¹ V/m² where it is small.", "The gradients are those of the magnetic state, whose order, uneven filling of the orbitals or slight distortion can give a site a gradient or an asymmetry that the structure's symmetry forbids. Where it makes a site's atoms differ, the largest is given. Vzz runs from −2.39 to +1.36 at Co and from −6.46 to +2.66 at Te. An NQR line leaves out the hyperfine field of that order, which would split it.", "Where the asymmetry is near 1, Vzz's sign and axis say little.", "The remaining notes are on the crystal's structure and ground state.", "Started from a learned potential's guess instead, DFT relaxes the crystal into another form, with space group Cm and 25.76 Å³ per atom, which is 6 meV per atom lower, and which the energy above the hull doesn't count.", "In its magnetic order, a distortion strains the crystal by up to 2.2% and shifts atoms by up to 0.08 Å, which is averaged out in the structure that is given.", "The ground state's bands, in r²SCAN, touch or overlap only slightly, and that functional can close a real gap."]}, "run_times": {"this_property": ["r²SCAN single point with electric field gradients, 2 runs (16 atoms, spin-polarised): 1.9 min (216 k-points) and 3.1 min (480 k-points) on 16 vCPUs (AMD EPYC).", "r²SCAN single point (16 atoms, 216 k-points, spin-polarised): 2.0 min on 16 vCPUs (AMD EPYC).", "Together these used 1.9 vCPU-hours."]}}